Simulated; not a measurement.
{"formula": "AgVF6", "space_group": "P4_2/mcm", "property": "band gap under pressure", "method": {"name": "r²SCAN, from cells of slightly less and more volume with the shape and atoms relaxed, at 0 K", "program": "dft", "known_error": "In our tests of r²SCAN on nine mostly stiff crystals without moments, the gap's dE/d ln V was on average 1.0 eV from the measured one and its dE/dP 7 meV per GPa, though a soft crystal's error per GPa can be many times that."}, "notes": ["The remaining notes are on the crystal's structure and ground state.", "r²SCAN puts Cu's and Ag's filled d levels too high, so such a compound's gap is typically 1 to 2 eV too narrow, and can close."], "caution": "Some of these results are doubtful; see the notes after them.", "values": {"gap_slope_with_pressure_meV_per_GPa": -66.7, "gap_slope_with_log_volume_eV": 2.95, "least_direct_gap_slope_with_log_volume_eV": 2.95, "hydrostatic_bulk_modulus_GPa": 44.3}, "structure": {"cell": {"a": 4.79, "c": 9.139}, "sites": [["Ag", "2b", 0, 0, 0.25], ["V", "2c", 0.5, 0.5, 0], ["F", "4i", 0.236, 0.236, 0], ["F", "8o", 0.3128, 0.3128, 0.3624]], "relaxed_in": "r²SCAN", "starting_structure": "a guess, made by putting other elements into another crystal's structure, and relaxing or resizing it with learned potentials"}, "ground_state": {"method": "r²SCAN", "program": "dft", "energy_above_hull_meV_per_atom": 7, "band_gap_eV": 1.33, "magnetic_order": "none"}, "notes_on_the_results": {"notes": ["With 2% less and more volume (steps of 0.02 in ln V), and the shape and atoms relaxed, the pressure changes by +0.95 and −0.82 GPa, which is a bulk modulus of 44.3 GPa. Each 1% of volume changes a by 0.29% and c by 0.41%.", "The r²SCAN gap changes by −57 meV when squeezed and by +61 meV when stretched, so dE/d ln V is 2.95 eV and dE/dP is −66.7 meV per GPa.", "The gap stays direct, so the least direct gap has nearly the same slope.", "In this method a strain lowers the structure's energy, so it is mechanically unstable, and these results are for it with its symmetry kept.", "The remaining notes are on the crystal's structure and ground state.", "The crystal lies 7 meV per atom above another structure of this formula, one from Alexandria in space group R-3."]}, "run_times": {"this_property": ["r²SCAN relaxation in a fixed cell, 7 runs (16 atoms, 192 k-points): from 6 s (1 step) to 11 s (3 steps) on 16 vCPUs (AMD EPYC), summing to 61 s.", "r²SCAN single point with band energies, 3 runs (16 atoms, 75 k-points, bands at 30 k-points): 10 to 14 s each on 4 vCPUs (AMD EPYC), summing to 34 s.", "Together these used 19 vCPU-minutes."]}}